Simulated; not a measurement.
{"series": "A film of polar (Pca2₁) Hf₀.₅Zr₀.₅O₂, at the polar bulk's lattice, between Ag(111) electrodes", "what_changes": "the film's orientation", "about": "These values are gathered from the members' own records, and the series may have further members that aren't given here. A pair of members is compared in the methods that have both. The methods disagree on it if two put it in opposite orders, each by more than any stated margin, and it's otherwise too close to tell if one is within that margin. Signs are counted likewise. A percentage is null where the mean size is within the margin. Agreement between methods doesn't show that they're right.", "quantities": [{"quantity": "the electron barrier at the top electrode, with the polarisation pointing towards it, with HSE06's band edges, in eV", "methods_and_checks": ["Each is a shorted, periodic stack at 0 K, relaxed in r²SCAN+rVV10 in VASP from one domain, with interfaces that the learned potential PET-MAD proposed. The other methods are single points on that structure. The electrodes are strained onto the film, by amounts and in cells that can differ between members. An alloy is one ordered arrangement. A stack with an electrode of pure Fe, Co or Ni has collinear spin, and any other has no spin, even if it's magnetic. A barrier is the distance from the Fermi level to the film's band edge, extrapolated to its outermost cations along the straight line of the electrostatic potential at its middle's atoms, whose slope is the field. In a polar (001) fluorite that line is fitted with a tail from each face, which falls to 31% a plane, so its field is the one that the middle would have without the faces' distortions. The values with HSE06's edges are r²SCAN+rVV10's, moved by HSE06's shift of the edge in the film's bulk, so for one bulk their changes are r²SCAN+rVV10's own. These ideal interfaces miss our marks against measured ones, which are rough, oxidised and full of defects. Our 52 barriers with HSE06's edges are a mean of 0.6 eV (28%) off, counting three that we couldn't calculate as wholly wrong, and their changes between electrodes 0.47 eV (94%), with 71% of signs right. In GaN the Fermi level always came out too near the valence band, by up to 1.2 eV. In our own tests, HSE06 in the whole stack differed from its edges alone by a mean of 0.15 eV, and by up to 0.7 (25%). An electrode twice as thick moved two stacks' barriers by up to 0.07 eV (3%), and Quantum ESPRESSO matched VASP's PBEsol barriers to a mean of 0.01 eV (under 1%). Faces of nearly the same energy can have very different barriers, and the search can miss a lower one. Between HfO₂, Hf₀.₅Zr₀.₅O₂ and ZrO₂ on one electrode, beyond the usual shift between those films, 30% of the barriers differed by over 0.25 eV (14% of their mean), and the worst by 2.5 eV, which can reverse the change on switching. So such a difference may come from the face that was found, and not from the film or electrode."], "members": [{"member": "(001), 8 cation planes thick", "note": "Its cell has 79 Å², with an electrode strained by up to 5%.", "HSE06's edges on r²SCAN+rVV10's line-up": 2.72}, {"member": "(111), 6 cation planes thick", "note": "Its cell has 45 Å², with an electrode strained by up to 7%. It has doubts on a distorted electrode.", "HSE06's edges on r²SCAN+rVV10's line-up": 1.39}]}, {"quantity": "the electron barrier at the top electrode, with the polarisation pointing towards it, in eV", "methods_and_checks": ["Each is a shorted, periodic stack at 0 K, relaxed in r²SCAN+rVV10 in VASP from one domain, with interfaces that the learned potential PET-MAD proposed. The other methods are single points on that structure. The electrodes are strained onto the film, by amounts and in cells that can differ between members. An alloy is one ordered arrangement. A stack with an electrode of pure Fe, Co or Ni has collinear spin, and any other has no spin, even if it's magnetic. A barrier is the distance from the Fermi level to the film's band edge, extrapolated to its outermost cations along the straight line of the electrostatic potential at its middle's atoms, whose slope is the field. In a polar (001) fluorite that line is fitted with a tail from each face, which falls to 31% a plane, so its field is the one that the middle would have without the faces' distortions. These ideal interfaces miss our marks against measured ones, which are rough, oxidised and full of defects. Our 52 barriers with HSE06's edges are a mean of 0.6 eV (28%) off, counting three that we couldn't calculate as wholly wrong, and their changes between electrodes 0.47 eV (94%), with 71% of signs right. In GaN the Fermi level always came out too near the valence band, by up to 1.2 eV. In our own tests, HSE06 in the whole stack differed from its edges alone by a mean of 0.15 eV, and by up to 0.7 (25%). An electrode twice as thick moved two stacks' barriers by up to 0.07 eV (3%), and Quantum ESPRESSO matched VASP's PBEsol barriers to a mean of 0.01 eV (under 1%). Faces of nearly the same energy can have very different barriers, and the search can miss a lower one. Between HfO₂, Hf₀.₅Zr₀.₅O₂ and ZrO₂ on one electrode, beyond the usual shift between those films, 30% of the barriers differed by over 0.25 eV (14% of their mean), and the worst by 2.5 eV, which can reverse the change on switching. So such a difference may come from the face that was found, and not from the film or electrode."], "members": [{"member": "(001), 8 cation planes thick", "note": "Its cell has 79 Å², with an electrode strained by up to 5%.", "r²SCAN+rVV10": 2.29, "PBEsol": 2.03, "LDA": 1.97, "RPBE": 2.07, "TASK": 2.6}, {"member": "(111), 6 cation planes thick", "note": "Its cell has 45 Å², with an electrode strained by up to 7%. It has doubts on a distorted electrode.", "r²SCAN+rVV10": 0.97, "PBEsol": 0.83, "LDA": 0.78, "RPBE": 0.84, "TASK": 1.13}], "agreement": {"margin": 0.05, "all methods": {"on_each_member's_sign": {"agree": 2, "disagree": 0}, "on_each_pair's_order": {"agree": 1, "disagree": 0}}, "PBEsol against r²SCAN+rVV10": {"on_each_member's_sign": {"agree": 2, "disagree": 0}, "on_each_pair's_order": {"agree": 1, "disagree": 0}, "mean_difference": -0.2, "mean_absolute_difference_as_percent_of_the_mean_size": 12.3, "mean_absolute_difference_in_changes_between_members_as_percent_of_their_mean_size": 9.1}, "LDA against r²SCAN+rVV10": {"on_each_member's_sign": {"agree": 2, "disagree": 0}, "on_each_pair's_order": {"agree": 1, "disagree": 0}, "mean_difference": -0.255, "mean_absolute_difference_as_percent_of_the_mean_size": 15.6, "mean_absolute_difference_in_changes_between_members_as_percent_of_their_mean_size": 9.8}, "RPBE against r²SCAN+rVV10": {"on_each_member's_sign": {"agree": 2, "disagree": 0}, "on_each_pair's_order": {"agree": 1, "disagree": 0}, "mean_difference": -0.175, "mean_absolute_difference_as_percent_of_the_mean_size": 10.7, "mean_absolute_difference_in_changes_between_members_as_percent_of_their_mean_size": 6.8}, "TASK against r²SCAN+rVV10": {"on_each_member's_sign": {"agree": 2, "disagree": 0}, "on_each_pair's_order": {"agree": 1, "disagree": 0}, "mean_difference": 0.235, "mean_absolute_difference_as_percent_of_the_mean_size": 14.4, "mean_absolute_difference_in_changes_between_members_as_percent_of_their_mean_size": 11.4}}}, {"quantity": "the electron barrier at the top electrode, with the polarisation pointing away from it, with HSE06's band edges, in eV", "methods_and_checks": ["Each is a shorted, periodic stack at 0 K, relaxed in r²SCAN+rVV10 in VASP from one domain, with interfaces that the learned potential PET-MAD proposed. The other methods are single points on that structure. The electrodes are strained onto the film, by amounts and in cells that can differ between members. An alloy is one ordered arrangement. A stack with an electrode of pure Fe, Co or Ni has collinear spin, and any other has no spin, even if it's magnetic. A barrier is the distance from the Fermi level to the film's band edge, extrapolated to its outermost cations along the straight line of the electrostatic potential at its middle's atoms, whose slope is the field. In a polar (001) fluorite that line is fitted with a tail from each face, which falls to 31% a plane, so its field is the one that the middle would have without the faces' distortions. The values with HSE06's edges are r²SCAN+rVV10's, moved by HSE06's shift of the edge in the film's bulk, so for one bulk their changes are r²SCAN+rVV10's own. These ideal interfaces miss our marks against measured ones, which are rough, oxidised and full of defects. Our 52 barriers with HSE06's edges are a mean of 0.6 eV (28%) off, counting three that we couldn't calculate as wholly wrong, and their changes between electrodes 0.47 eV (94%), with 71% of signs right. In GaN the Fermi level always came out too near the valence band, by up to 1.2 eV. In our own tests, HSE06 in the whole stack differed from its edges alone by a mean of 0.15 eV, and by up to 0.7 (25%). An electrode twice as thick moved two stacks' barriers by up to 0.07 eV (3%), and Quantum ESPRESSO matched VASP's PBEsol barriers to a mean of 0.01 eV (under 1%). Faces of nearly the same energy can have very different barriers, and the search can miss a lower one. Between HfO₂, Hf₀.₅Zr₀.₅O₂ and ZrO₂ on one electrode, beyond the usual shift between those films, 30% of the barriers differed by over 0.25 eV (14% of their mean), and the worst by 2.5 eV, which can reverse the change on switching. So such a difference may come from the face that was found, and not from the film or electrode."], "members": [{"member": "(001), 8 cation planes thick", "note": "Its cell has 79 Å², with an electrode strained by up to 5%.", "HSE06's edges on r²SCAN+rVV10's line-up": 2.14}, {"member": "(111), 6 cation planes thick", "note": "Its cell has 45 Å², with an electrode strained by up to 7%. It has doubts on a distorted electrode.", "HSE06's edges on r²SCAN+rVV10's line-up": 2.07}]}, {"quantity": "the electron barrier at the top electrode, with the polarisation pointing away from it, in eV", "methods_and_checks": ["Each is a shorted, periodic stack at 0 K, relaxed in r²SCAN+rVV10 in VASP from one domain, with interfaces that the learned potential PET-MAD proposed. The other methods are single points on that structure. The electrodes are strained onto the film, by amounts and in cells that can differ between members. An alloy is one ordered arrangement. A stack with an electrode of pure Fe, Co or Ni has collinear spin, and any other has no spin, even if it's magnetic. A barrier is the distance from the Fermi level to the film's band edge, extrapolated to its outermost cations along the straight line of the electrostatic potential at its middle's atoms, whose slope is the field. In a polar (001) fluorite that line is fitted with a tail from each face, which falls to 31% a plane, so its field is the one that the middle would have without the faces' distortions. These ideal interfaces miss our marks against measured ones, which are rough, oxidised and full of defects. Our 52 barriers with HSE06's edges are a mean of 0.6 eV (28%) off, counting three that we couldn't calculate as wholly wrong, and their changes between electrodes 0.47 eV (94%), with 71% of signs right. In GaN the Fermi level always came out too near the valence band, by up to 1.2 eV. In our own tests, HSE06 in the whole stack differed from its edges alone by a mean of 0.15 eV, and by up to 0.7 (25%). An electrode twice as thick moved two stacks' barriers by up to 0.07 eV (3%), and Quantum ESPRESSO matched VASP's PBEsol barriers to a mean of 0.01 eV (under 1%). Faces of nearly the same energy can have very different barriers, and the search can miss a lower one. Between HfO₂, Hf₀.₅Zr₀.₅O₂ and ZrO₂ on one electrode, beyond the usual shift between those films, 30% of the barriers differed by over 0.25 eV (14% of their mean), and the worst by 2.5 eV, which can reverse the change on switching. So such a difference may come from the face that was found, and not from the film or electrode."], "members": [{"member": "(001), 8 cation planes thick", "note": "Its cell has 79 Å², with an electrode strained by up to 5%.", "r²SCAN+rVV10": 1.72, "PBEsol": 1.53, "LDA": 1.49, "RPBE": 1.56, "TASK": 1.98}, {"member": "(111), 6 cation planes thick", "note": "Its cell has 45 Å², with an electrode strained by up to 7%. It has doubts on a distorted electrode.", "r²SCAN+rVV10": 1.65, "PBEsol": 1.48, "LDA": 1.43, "RPBE": 1.48, "TASK": 1.9}], "agreement": {"margin": 0.05, "all methods": {"on_each_member's_sign": {"agree": 2, "disagree": 0}, "on_each_pair's_order": {"agree": 0, "disagree": 0, "too_close_to_tell": 1}}, "PBEsol against r²SCAN+rVV10": {"on_each_member's_sign": {"agree": 2, "disagree": 0}, "on_each_pair's_order": {"agree": 0, "disagree": 0, "too_close_to_tell": 1}, "mean_difference": -0.18, "mean_absolute_difference_as_percent_of_the_mean_size": 10.7, "mean_absolute_difference_in_changes_between_members_as_percent_of_their_mean_size": 28.6}, "LDA against r²SCAN+rVV10": {"on_each_member's_sign": {"agree": 2, "disagree": 0}, "on_each_pair's_order": {"agree": 1, "disagree": 0}, "mean_difference": -0.225, "mean_absolute_difference_as_percent_of_the_mean_size": 13.4, "mean_absolute_difference_in_changes_between_members_as_percent_of_their_mean_size": 14.3}, "RPBE against r²SCAN+rVV10": {"on_each_member's_sign": {"agree": 2, "disagree": 0}, "on_each_pair's_order": {"agree": 1, "disagree": 0}, "mean_difference": -0.165, "mean_absolute_difference_as_percent_of_the_mean_size": 9.8, "mean_absolute_difference_in_changes_between_members_as_percent_of_their_mean_size": 14.3}, "TASK against r²SCAN+rVV10": {"on_each_member's_sign": {"agree": 2, "disagree": 0}, "on_each_pair's_order": {"agree": 1, "disagree": 0}, "mean_difference": 0.255, "mean_absolute_difference_as_percent_of_the_mean_size": 15.1, "mean_absolute_difference_in_changes_between_members_as_percent_of_their_mean_size": 14.3}}}, {"quantity": "the upward polarisation in the film's middle, as a share of the bulk's at the same strain, after relaxing from the upward state", "methods_and_checks": ["Each is a shorted, periodic stack at 0 K, relaxed in r²SCAN+rVV10 in VASP from one domain, with interfaces that the learned potential PET-MAD proposed. The other methods are single points on that structure. The electrodes are strained onto the film, by amounts and in cells that can differ between members. An alloy is one ordered arrangement. A stack with an electrode of pure Fe, Co or Ni has collinear spin, and any other has no spin, even if it's magnetic. The barriers' changes on switching also miss our mark. Eight are a mean of 0.7 eV (130%) from measured ones, which is worse than guessing no change. SrRuO₃'s screening length on BaTiO₃ is 2.1 and 3.4 times two measured ones. An electrode twice as thick moved two stacks' changes by 0.05 eV (14 and 10%). Faces of nearly the same energy can have very different barriers, and the search can miss a lower one. Between HfO₂, Hf₀.₅Zr₀.₅O₂ and ZrO₂ on one electrode, beyond the usual shift between those films, 30% of the barriers differed by over 0.25 eV (14% of their mean), and the worst by 2.5 eV, which can reverse the change on switching. So such a difference may come from the face that was found, and not from the film or electrode."], "members": [{"member": "(001), 8 cation planes thick", "note": "Its cell has 79 Å², with an electrode strained by up to 5%.", "r²SCAN+rVV10": 1.1}, {"member": "(111), 6 cation planes thick", "note": "Its cell has 45 Å², with an electrode strained by up to 7%. It has doubts on a distorted electrode.", "r²SCAN+rVV10": 0.77}]}, {"quantity": "the top electrode's electron barrier with the polarisation pointing away from it, less that with it pointing towards it, in eV", "methods_and_checks": ["Each is a shorted, periodic stack at 0 K, relaxed in r²SCAN+rVV10 in VASP from one domain, with interfaces that the learned potential PET-MAD proposed. The other methods are single points on that structure. The electrodes are strained onto the film, by amounts and in cells that can differ between members. An alloy is one ordered arrangement. A stack with an electrode of pure Fe, Co or Ni has collinear spin, and any other has no spin, even if it's magnetic. A barrier is the distance from the Fermi level to the film's band edge, extrapolated to its outermost cations along the straight line of the electrostatic potential at its middle's atoms, whose slope is the field. In a polar (001) fluorite that line is fitted with a tail from each face, which falls to 31% a plane, so its field is the one that the middle would have without the faces' distortions. A cubic electrode on a perovskite starts from one registry in both polarities, and otherwise each polarity has its own lowest interfaces. A change in their bonding can outweigh the imperfect screening, and reverse the sign. The barriers' changes on switching also miss our mark. Eight are a mean of 0.7 eV (130%) from measured ones, which is worse than guessing no change. SrRuO₃'s screening length on BaTiO₃ is 2.1 and 3.4 times two measured ones. An electrode twice as thick moved two stacks' changes by 0.05 eV (14 and 10%). Faces of nearly the same energy can have very different barriers, and the search can miss a lower one. Between HfO₂, Hf₀.₅Zr₀.₅O₂ and ZrO₂ on one electrode, beyond the usual shift between those films, 30% of the barriers differed by over 0.25 eV (14% of their mean), and the worst by 2.5 eV, which can reverse the change on switching. So such a difference may come from the face that was found, and not from the film or electrode."], "members": [{"member": "(001), 8 cation planes thick", "note": "Its cell has 79 Å², with an electrode strained by up to 5%.", "r²SCAN+rVV10": -0.58, "PBEsol": -0.5, "LDA": -0.48, "RPBE": -0.51, "TASK": -0.62}, {"member": "(111), 6 cation planes thick", "note": "Its cell has 45 Å², with an electrode strained by up to 7%. It has doubts on a distorted electrode.", "r²SCAN+rVV10": 0.68, "PBEsol": 0.65, "LDA": 0.65, "RPBE": 0.64, "TASK": 0.77}], "agreement": {"margin": 0.05, "all methods": {"on_each_member's_sign": {"agree": 2, "disagree": 0}, "on_each_pair's_order": {"agree": 1, "disagree": 0}}, "PBEsol against r²SCAN+rVV10": {"on_each_member's_sign": {"agree": 2, "disagree": 0}, "on_each_pair's_order": {"agree": 1, "disagree": 0}, "mean_difference": 0.025, "mean_absolute_difference_as_percent_of_the_mean_size": 8.7, "mean_absolute_difference_in_changes_between_members_as_percent_of_their_mean_size": 8.7}, "LDA against r²SCAN+rVV10": {"on_each_member's_sign": {"agree": 2, "disagree": 0}, "on_each_pair's_order": {"agree": 1, "disagree": 0}, "mean_difference": 0.035, "mean_absolute_difference_as_percent_of_the_mean_size": 10.3, "mean_absolute_difference_in_changes_between_members_as_percent_of_their_mean_size": 10.3}, "RPBE against r²SCAN+rVV10": {"on_each_member's_sign": {"agree": 2, "disagree": 0}, "on_each_pair's_order": {"agree": 1, "disagree": 0}, "mean_difference": 0.015, "mean_absolute_difference_as_percent_of_the_mean_size": 8.7, "mean_absolute_difference_in_changes_between_members_as_percent_of_their_mean_size": 8.7}, "TASK against r²SCAN+rVV10": {"on_each_member's_sign": {"agree": 2, "disagree": 0}, "on_each_pair's_order": {"agree": 1, "disagree": 0}, "mean_difference": 0.025, "mean_absolute_difference_as_percent_of_the_mean_size": 10.3, "mean_absolute_difference_in_changes_between_members_as_percent_of_their_mean_size": 10.3}}}, {"quantity": "the top electrode's effective screening length, in Å", "methods_and_checks": ["Each is a shorted, periodic stack at 0 K, relaxed in r²SCAN+rVV10 in VASP from one domain, with interfaces that the learned potential PET-MAD proposed. The other methods are single points on that structure. The electrodes are strained onto the film, by amounts and in cells that can differ between members. An alloy is one ordered arrangement. A stack with an electrode of pure Fe, Co or Ni has collinear spin, and any other has no spin, even if it's magnetic. A barrier is the distance from the Fermi level to the film's band edge, extrapolated to its outermost cations along the straight line of the electrostatic potential at its middle's atoms, whose slope is the field. In a polar (001) fluorite that line is fitted with a tail from each face, which falls to 31% a plane, so its field is the one that the middle would have without the faces' distortions. The effective screening length is ε₀ times the barrier's change on switching, over the displacement field's. A cubic electrode on a perovskite starts from one registry in both polarities, and otherwise each polarity has its own lowest interfaces. A change in their bonding can outweigh the imperfect screening, and reverse the sign. The barriers' changes on switching also miss our mark. Eight are a mean of 0.7 eV (130%) from measured ones, which is worse than guessing no change. SrRuO₃'s screening length on BaTiO₃ is 2.1 and 3.4 times two measured ones. An electrode twice as thick moved two stacks' changes by 0.05 eV (14 and 10%). Faces of nearly the same energy can have very different barriers, and the search can miss a lower one. Between HfO₂, Hf₀.₅Zr₀.₅O₂ and ZrO₂ on one electrode, beyond the usual shift between those films, 30% of the barriers differed by over 0.25 eV (14% of their mean), and the worst by 2.5 eV, which can reverse the change on switching. So such a difference may come from the face that was found, and not from the film or electrode."], "members": [{"member": "(001), 8 cation planes thick", "note": "Its cell has 79 Å², with an electrode strained by up to 5%.", "r²SCAN+rVV10": -0.042}, {"member": "(111), 6 cation planes thick", "note": "Its cell has 45 Å², with an electrode strained by up to 7%. It has doubts on a distorted electrode.", "r²SCAN+rVV10": 0.135}]}, {"quantity": "the field along the polarisation, in MV/cm", "methods_and_checks": ["Each is a shorted, periodic stack at 0 K, relaxed in r²SCAN+rVV10 in VASP from one domain, with interfaces that the learned potential PET-MAD proposed. The other methods are single points on that structure. The electrodes are strained onto the film, by amounts and in cells that can differ between members. An alloy is one ordered arrangement. A stack with an electrode of pure Fe, Co or Ni has collinear spin, and any other has no spin, even if it's magnetic. A barrier is the distance from the Fermi level to the film's band edge, extrapolated to its outermost cations along the straight line of the electrostatic potential at its middle's atoms, whose slope is the field. In a polar (001) fluorite that line is fitted with a tail from each face, which falls to 31% a plane, so its field is the one that the middle would have without the faces' distortions. A cubic electrode on a perovskite starts from one registry in both polarities, and otherwise each polarity has its own lowest interfaces. A change in their bonding can outweigh the imperfect screening, and reverse the sign. The barriers' changes on switching also miss our mark. Eight are a mean of 0.7 eV (130%) from measured ones, which is worse than guessing no change. SrRuO₃'s screening length on BaTiO₃ is 2.1 and 3.4 times two measured ones. An electrode twice as thick moved two stacks' changes by 0.05 eV (14 and 10%). Faces of nearly the same energy can have very different barriers, and the search can miss a lower one. Between HfO₂, Hf₀.₅Zr₀.₅O₂ and ZrO₂ on one electrode, beyond the usual shift between those films, 30% of the barriers differed by over 0.25 eV (14% of their mean), and the worst by 2.5 eV, which can reverse the change on switching. So such a difference may come from the face that was found, and not from the film or electrode."], "members": [{"member": "(001), 8 cation planes thick", "note": "Its cell has 79 Å², with an electrode strained by up to 5%.", "r²SCAN+rVV10": 3.32, "PBEsol": 2.86, "LDA": 2.75, "RPBE": 2.95, "TASK": 3.56}, {"member": "(111), 6 cation planes thick", "note": "Its cell has 45 Å², with an electrode strained by up to 7%. It has doubts on a distorted electrode.", "r²SCAN+rVV10": -4.6, "PBEsol": -4.41, "LDA": -4.41, "RPBE": -4.34, "TASK": -5.21}], "agreement": {"margin": 0.3, "all methods": {"on_each_member's_sign": {"agree": 2, "disagree": 0}, "on_each_pair's_order": {"agree": 1, "disagree": 0}}, "PBEsol against r²SCAN+rVV10": {"on_each_member's_sign": {"agree": 2, "disagree": 0}, "on_each_pair's_order": {"agree": 1, "disagree": 0}, "mean_difference": -0.135, "mean_absolute_difference_as_percent_of_the_mean_size": 8.2, "mean_absolute_difference_in_changes_between_members_as_percent_of_their_mean_size": 8.2}, "LDA against r²SCAN+rVV10": {"on_each_member's_sign": {"agree": 2, "disagree": 0}, "on_each_pair's_order": {"agree": 1, "disagree": 0}, "mean_difference": -0.19, "mean_absolute_difference_as_percent_of_the_mean_size": 9.6, "mean_absolute_difference_in_changes_between_members_as_percent_of_their_mean_size": 9.6}, "RPBE against r²SCAN+rVV10": {"on_each_member's_sign": {"agree": 2, "disagree": 0}, "on_each_pair's_order": {"agree": 1, "disagree": 0}, "mean_difference": -0.055, "mean_absolute_difference_as_percent_of_the_mean_size": 8.0, "mean_absolute_difference_in_changes_between_members_as_percent_of_their_mean_size": 8.0}, "TASK against r²SCAN+rVV10": {"on_each_member's_sign": {"agree": 2, "disagree": 0}, "on_each_pair's_order": {"agree": 1, "disagree": 0}, "mean_difference": -0.185, "mean_absolute_difference_as_percent_of_the_mean_size": 10.7, "mean_absolute_difference_in_changes_between_members_as_percent_of_their_mean_size": 10.7}}}]}